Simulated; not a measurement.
{"formula": "InAt", "space_group": "Cmcm", "property": "refractive index and optical absorption", "method": {"name": "r²SCAN with spin–orbit coupling, by independent particles, with the shift that would give HSE06's gap without the coupling, and without excitons, local fields or phonons", "program": "dft", "known_error": "In our tests it missed 15 measured gaps of compounds of Tl, Pb or Bi by 0.4 eV on average, mostly too low, and eight refractive indices were 4% too high."}, "notes": ["Each transition is smeared by 0.1 eV, which limits how well an onset is placed.", "The remaining notes are on the crystal's structure and ground state.", "Nearly all the compounds of At from which the hull is built are copies of like elements' compounds, so a missing competing phase is likelier than usual.", "Spin–orbit coupling, left out unless a result names it, is strong in At. In our r²SCAN tests it raised four astatides' formation energies by 0.2 eV per At atom, lowered KAtF₄'s by as much, and narrowed the astatides' gaps by up to 0.9 eV.", "The ground state's two gaps alone don't show whether spin–orbit coupling has inverted the bands.", "With spin–orbit coupling a gap in r²SCAN+rVV10 is usually too narrow, unless the bands are inverted, so it needn't be nearer the real one than the gap without."], "caution": "The crystal's structure or ground state is in some doubt; see the notes after the results.", "structure": {"cell": {"a": 4.922, "b": 12.858, "c": 4.781}, "sites": [["In", "4c", 0, 0.097, 0.25], ["At", "4c", 0, 0.3539, 0.25]], "relaxed_in": "r²SCAN+rVV10", "starting_structure": "a guess, made by putting other elements into another crystal's structure, with its cell estimated from like compounds, by learned potentials and a fit to DFT's volumes"}, "values": {"refractive_index_at_long_wavelengths": 3.63, "electronic_permittivity": 13.2, "refractive_index_at_589_nm": 4.5, "refractive_index_at_589_nm_by_polarisation": {"along a": 4.38, "along b": 4.42, "along c": 4.72}, "birefringence_at_long_wavelengths": 0.255, "birefringence_at_589_nm": 0.341, "abbe_number": null, "onset_of_direct_absorption_at_1_per_μm_eV": 0.8, "onset_above_band_gap_eV": 0.08, "onset_of_direct_absorption_at_10_per_μm_eV": 1.61, "direct_absorption_at_589_nm_per_μm": 39, "efficiency_of_an_ideal_solar_cell_0.5_μm_thick_by_direct_absorption_percent": 21.7}, "ground_state": {"method": "r²SCAN+rVV10", "program": "dft", "energy_above_hull_meV_per_atom": 0, "magnetic_order": "none"}, "notes_on_the_results": {"notes": ["Every transition is moved up by 0.11 eV, which without the coupling would make the least direct gap 1.09 eV, as in HSE06. The coupling narrows r²SCAN's least direct gap by 0.36 eV, to 0.62 eV, which the shift makes 0.73 eV. It narrows r²SCAN's band gap by 0.29 eV, and the same change turns the 1.01 eV in HSE06 into 0.72 eV.", "Some polarisation reaches 1 per μm at 0.74 eV, and at 1.15 eV all of them do, a spread of 0.40 eV. By axis, it is first reached at 1.15 eV along a, 0.93 eV along b and 0.74 eV along c.", "Up to 8 eV, the mean ε₂, smoothed by 0.1 eV, has a peak of 18 at 2.3 eV.", "Light of 589 nm lies above the direct gap, so the index there is the real part of a complex one, which we haven't tested and which can change fast with the wavelength. The mean index doesn't rise from 656 nm to 486, where it is 4.74 and 3.56, so it has no Abbe number.", "Sunlight (AM1.5G) offers 59.8 mA/cm² above the band gap of 0.72 eV, of which a film 500 nm thick on a mirror, with no reflection at its front, absorbs 54.1. With only the radiative loss of a perfect absorber with that gap, a film's efficiency would be 21.7%.", "Without the coupling, by the same functional and shift, absorption would reach 1 per μm at 1.16 eV, which is 0.15 eV above its band gap of 1.01 eV; the spread between polarisations would be 0.67 eV; at 589 nm the absorption would be 14 per μm and the index 4.46; a film's efficiency would be 26.2%.", "The remaining notes are on the crystal's structure and ground state.", "At its size, the gap in r²SCAN+rVV10 is typically 20 to 40% too narrow, by our tests, and can be under half the real one."]}, "run_times": {"this_property": ["r²SCAN single point, 2 runs (4 atoms): 8 s (75 k-points) and 18 s (256 k-points) on 4 vCPUs (Intel Xeon).", "r²SCAN single point with band energies, 3 runs (4 atoms, 75 k-points): from 8 s (bands at 8 k-points) to 19 s (bands at 98 k-points) on 4 vCPUs (Intel Xeon), summing to 36 s.", "HSE06 single point with band energies (4 atoms, 162 k-points, bands at 7 k-points): 43 s on 16 vCPUs (Intel Xeon).", "r²SCAN+SOC single point with band energies (4 atoms, 75 k-points, with a search for the band edges over many further k-points): 70 s on 16 vCPUs (Intel Xeon).", "r²SCAN+SOC ground state and band symmetries (4 atoms, 6×6×6 k-mesh): 46 s on 16 vCPUs (Intel Xeon).", "r²SCAN+SOC single point with independent-particle optics (4 atoms, 256 k-points, 6,912-point k-mesh for the optics, 54 empty bands): 49 min on 16 vCPUs (Intel Xeon).", "r²SCAN single point with independent-particle optics (4 atoms, 256 k-points, 6,912-point k-mesh for the optics, 27 empty bands): 2.0 min on 16 vCPUs (Intel Xeon).", "r²SCAN single point with independent-particle optics (4 atoms, 120 k-points, 27 empty bands, k·p interpolation between the k-points): 3.4 min on 4 vCPUs (Intel Xeon).", "Together these used 15 vCPU-hours."]}}